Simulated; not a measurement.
{"formula": "Ca2Pt3Ge4", "space_group": "Cmce", "property": "relaxed structure and formation energy", "method": {"name": "r²SCAN", "program": "our DFT code", "known_error": "On alloys and other crystals with few anions or none in our tests, it missed measured formation enthalpies by 0.05 eV per atom and volumes by 1.5% on average. Its competing phases and elements may have used any of our builds. Put on one zero, their energies agreed within 0.13 meV per atom in nine of ten, but about one magnetic run in fifty ended in another state."}, "notes": ["A learned potential took the relaxation's first steps, and DFT finished it. No distortion of lower symmetry was looked for, except any that an order of spins or orbitals brings, so the crystal may be unstable against one.", "The values with spin–orbit coupling rest on a further run, with no atom moved. All the others leave it out. In our tests on six compounds, our DFT code and VASP differed by 0.01 eV per atom on average in the coupling's effect on the formation energy.", "The hull is built from a list of measured and predicted phases of these elements, in the same method. Most of those were relaxed by a learned potential and then loosely by DFT, which in a few left the potential's cell as it was.", "In our tests the cohesive energies of 22 transition metals missed by 0.4 eV per atom on average, and a compound carries its elements' errors in proportion.", "The states at the Fermi level are averaged over about 0.1 eV.", "A label such as Pt1 counts that element's sites, in the structure's order.", "The formation energy is relative to fcc Ca, fcc Pt and diamond Ge.", "Our list of phases has no other structure of this formula, so none was compared."], "structure": {"cell": {"a": 5.635, "b": 15.287, "c": 7.591}, "sites": [["Ca", "8f", 0, 0.1072, 0.4079], ["Pt", "4a", 0, 0, 0], ["Pt", "8e", 0.25, 0.2739, 0.25], ["Ge", "8e", 0.25, 0.4384, 0.25], ["Ge", "8f", 0, 0.182, 0.0293]], "relaxed_in": "r²SCAN", "before_relaxation": {"source": "a calculated one from the Alexandria database", "space_group": "Cmce", "cell": {"a": 5.677, "b": 15.368, "c": 7.69}, "sites": [["Ca", "8f", 0, 0.1072, 0.4087], ["Pt", "4a", 0, 0, 0], ["Pt", "8e", 0.25, 0.273, 0.25], ["Ge", "8e", 0.25, 0.4383, 0.25], ["Ge", "8f", 0, 0.1817, 0.0276]]}}, "values": {"formation_energy_eV_per_atom": -0.723, "energy_above_hull_meV_per_atom": 97, "cohesive_energy_eV_per_atom": 4.8, "band_gap_eV": 0.0, "states_at_fermi_level_per_eV_per_atom": 0.39, "unenhanced_sommerfeld_coefficient_mJ_per_K2_per_mol_of_atoms": 0.93, "density_g_per_cm3": 9.71, "volume_Å3_per_atom": 18.16, "magnetic_order": "none", "formation_energy_with_spin_orbit_eV_per_atom": -0.709, "band_gap_with_spin_orbit_eV": 0.0, "states_at_fermi_level_with_spin_orbit_per_eV_per_atom": 0.37, "dimensions_of_bonding": 3, "is_polar": false, "nearest_neighbours_Å": {"Pt–Ge": 2.52, "Ca–Ge": 3.04}, "neighbours": {"Ca": "8 Ge at 3.04 to 3.35 Å, 7 Pt at 3.15 to 3.50 Å and 3 Ca (1 at 3.56 and 2 at 3.70 Å)", "Pt1": "6 Ge (4 at 2.54 and 2 at 2.79 Å) and 6 Ca (4 at 3.33 and 2 at 3.50 Å)", "Pt2": "5 Ge (1 at 2.52, 2 at 2.60 and 2 at 2.63 Å), 2 Pt at 2.82 Å and 4 Ca (2 at 3.15 and 2 at 3.47 Å)", "Ge1": "3 Pt (1 at 2.52 and 2 at 2.54 Å), 4 Ge (2 at 2.82 and 2 at 3.14 Å) and 4 Ca (2 at 3.04 and 2 at 3.17 Å)", "Ge2": "5 Pt (2 at 2.60, 2 at 2.63 and 1 at 2.79 Å), 4 Ca (2 at 3.08, 1 at 3.09 and 1 at 3.35 Å) and 2 Ge at 3.14 Å"}, "lowest_mixture_of_other_formulas": [{"formula": "CaPt2Ge2", "space_group": "P2_1/c", "share_of_atoms": 0.556, "formation_energy_eV_per_atom": -0.848, "structure_is_from": "OQMD"}, {"formula": "CaPtGe2", "space_group": "Immm", "share_of_atoms": 0.444, "formation_energy_eV_per_atom": -0.787, "structure_is_from": "the Materials Project"}], "energy_above_that_mixture_meV_per_atom": 97}, "notes_on_the_results": {"notes": ["No lower state came from starting with parallel spins."]}, "run_times": {"relaxation_and_ground_state": ["The learned potential PET-MAD, first guess at the structure, which DFT may not use (18 atoms): 8 s on 4 vCPUs (AMD EPYC).", "Our DFT code, r²SCAN single point, 2 runs (18 atoms): 34 s (36 k-points, spin-polarised) and 39 s (120 k-points, light settings) on 4 vCPUs (Intel Xeon).", "Our DFT code, r²SCAN single point, 3 runs (18 atoms): from 7 s to 21 s (both of those: 120 k-points, spin-polarised, light settings) on 16 vCPUs, summing to 49 s.", "Our DFT code, r²SCAN relaxation (18 atoms, 120 k-points, 5 steps): 7 s on 16 vCPUs (AMD EPYC).", "Our DFT code, r²SCAN single point with band energies (18 atoms, 144 k-points, bands at 134 k-points): 40 s on 16 vCPUs (Intel Xeon).", "Our DFT code, r²SCAN single point with density of states (18 atoms, 72 k-points, 576-point k-mesh for the density of states): 33 s on 16 vCPUs (Intel Xeon).", "Our DFT code, r²SCAN+SOC single point with density of states (18 atoms, 72 k-points, 576-point k-mesh for the density of states): 2.7 min on 16 vCPUs (Intel Xeon).", "Together these used 84 vCPU-minutes."]}}